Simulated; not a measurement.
{"series": "Guests in place of Ni at the coincidence interface of NiAl(110) with N-terminated wurtzite AlN(000-1)", "what_changes": "the guest", "about": "These values are gathered from the members' own records, and the series may have further members that aren't given here. A pair of members is compared in the methods that have both. The methods disagree on it if two put it in opposite orders, each by more than any stated margin, and it's otherwise too close to tell if one is within that margin. Signs are counted likewise. A percentage is null where the mean size is within the margin. Agreement between methods doesn't show that they're right.", "quantities": [{"quantity": "segregation energy, in eV: the guest's lowest form at the interface less its lowest in the bulk, so negative where it's bound", "methods_and_checks": [{"for": ["Al in place of Ni", "Si in place of Ni", "P in place of Ni", "S in place of Ni", "Cl in place of Ni", "Ti in place of Ni", "Cu in place of Ni", "Ru in place of Ni"], "about": "r²SCAN relaxations, from a learned potential's search, with the other methods as single points on those structures, scaled to their own lattices. They're at 0 K, with one guest in a small periodic cell. A guest is kept to its named sort of site, in the bulk too, though it may prefer another. In our tests on 6 cases at interfaces, twice the area moved the lowest segregation energy by 0.04 eV on average (8% of the mean size, and at most 0.11 eV), and the change in the work of separation by 0.07 eV on average (8% of the mean size, and at most 0.18 eV). Harder searches on other potentials found a form over 0.05 eV lower, in the bulk or at the interface, in none of 20 random cases, and on the faces in 4 of 20. None of those tests had a compound wire or SiO2. Too few measurements could be compared to pass or fail our segregation energies at interfaces. Against the only one, a loosely measured enthalpy at Al's interface with Al₂O₃, r²SCAN bound the guest too weakly, by 57% of the measured size. The clean interface already has Ni on a site of the crystal's Al (2.8 Å from the plane). Sites here are named by their atoms in the clean cell. So a guest or vacancy in such an atom's place is really on the other sublattice, and its binding includes that antisite's removal, while the other element in its place restores the crystal's order."}, {"for": ["Mn in place of Ni"], "about": "r²SCAN relaxations, from a learned potential's search, with the other methods as single points on those structures, scaled to their own lattices. They're at 0 K, with one guest in a small periodic cell. A guest is kept to its named sort of site, in the bulk too, though it may prefer another. In our tests on 6 cases at interfaces, twice the area moved the lowest segregation energy by 0.04 eV on average (8% of the mean size, and at most 0.11 eV), and the change in the work of separation by 0.07 eV on average (8% of the mean size, and at most 0.18 eV). Harder searches on other potentials found a form over 0.05 eV lower, in the bulk or at the interface, in none of 20 random cases, and on the faces in 4 of 20. None of those tests had a compound wire or SiO2. Too few measurements could be compared to pass or fail our segregation energies at interfaces. Against the only one, a loosely measured enthalpy at Al's interface with Al₂O₃, r²SCAN bound the guest too weakly, by 57% of the measured size. The clean interface already has Ni on a site of the crystal's Al (2.8 Å from the plane). Sites here are named by their atoms in the clean cell. So a guest or vacancy in such an atom's place is really on the other sublattice, and its binding includes that antisite's removal, while the other element in its place restores the crystal's order."}, {"for": ["W in place of Ni"], "about": "r²SCAN relaxations, from a learned potential's search, with the other methods as single points on those structures, scaled to their own lattices. They're at 0 K, with one guest in a small periodic cell. A guest is kept to its named sort of site, in the bulk too, though it may prefer another. In our tests on 6 cases at interfaces, twice the area moved the lowest segregation energy by 0.04 eV on average (8% of the mean size, and at most 0.11 eV), and the change in the work of separation by 0.07 eV on average (8% of the mean size, and at most 0.18 eV). Harder searches on other potentials found a form over 0.05 eV lower, in the bulk or at the interface, in none of 20 random cases, and on the faces in 4 of 20. None of those tests had a compound wire or SiO2. The perfect crystal's energy, from which a segregation energy counts, is corrected to a cell of 432 sites, by r²SCAN's change there, in every method. Too few measurements could be compared to pass or fail our segregation energies at interfaces. Against the only one, a loosely measured enthalpy at Al's interface with Al₂O₃, r²SCAN bound the guest too weakly, by 57% of the measured size. The clean interface already has Ni on a site of the crystal's Al (2.8 Å from the plane). Sites here are named by their atoms in the clean cell. So a guest or vacancy in such an atom's place is really on the other sublattice, and its binding includes that antisite's removal, while the other element in its place restores the crystal's order."}], "members": [{"member": "Al in place of Ni", "r²SCAN": -2.23, "PBEsol": -2.2, "RPBE": -2.01}, {"member": "Si in place of Ni", "r²SCAN": -2.55, "PBEsol": -2.46, "RPBE": -2.2}, {"member": "P in place of Ni", "r²SCAN": -2.29, "PBEsol": -2.04, "RPBE": -1.94}, {"member": "S in place of Ni", "r²SCAN": -3.44, "PBEsol": -3.04, "RPBE": -2.96}, {"member": "Cl in place of Ni", "r²SCAN": -3.6, "PBEsol": -3.13, "RPBE": -2.99}, {"member": "Ti in place of Ni", "r²SCAN": -2.09, "PBEsol": -2.0, "RPBE": -1.86}, {"member": "Mn in place of Ni", "r²SCAN": -1.21, "PBEsol": -0.84, "RPBE": -0.92}, {"member": "Cu in place of Ni", "r²SCAN": -0.56, "PBEsol": -0.51, "RPBE": -0.53}, {"member": "Ru in place of Ni", "r²SCAN": -0.27, "PBEsol": -0.25, "RPBE": -0.24}, {"member": "W in place of Ni", "r²SCAN": -1.12, "PBEsol": -1.06, "RPBE": -0.95}], "agreement": {"margin": 0.05, "PBEsol against r²SCAN": {"on_each_member's_sign": {"agree": 10, "disagree": 0}, "on_each_pair's_order": {"agree": 42, "disagree": 2, "too_close_to_tell": 1}, "mean_difference": 0.183, "mean_absolute_difference_as_percent_of_the_mean_size": 9.5, "mean_absolute_difference_in_changes_between_members_as_percent_of_their_mean_size": 14.5}, "RPBE against r²SCAN": {"on_each_member's_sign": {"agree": 10, "disagree": 0}, "on_each_pair's_order": {"agree": 42, "disagree": 1, "too_close_to_tell": 2}, "mean_difference": 0.276, "mean_absolute_difference_as_percent_of_the_mean_size": 14.3, "mean_absolute_difference_in_changes_between_members_as_percent_of_their_mean_size": 16.0}}}, {"quantity": "change in the ideal work of separation, in eV for each guest, when the interface is parted into two free faces, with the guest on the face of the wire", "methods_and_checks": [{"for": ["Si in place of Ni", "P in place of Ni", "S in place of Ni", "Cl in place of Ni", "Ti in place of Ni", "Cu in place of Ni", "Ru in place of Ni", "W in place of Ni"], "about": "r²SCAN relaxations, from a learned potential's search, with the other methods as single points on those structures, scaled to their own lattices. They're at 0 K, with one guest in a small periodic cell. A guest is kept to its named sort of site, in the bulk too, though it may prefer another. In our tests on 6 cases at interfaces, twice the area moved the lowest segregation energy by 0.04 eV on average (8% of the mean size, and at most 0.11 eV), and the change in the work of separation by 0.07 eV on average (8% of the mean size, and at most 0.18 eV). Harder searches on other potentials found a form over 0.05 eV lower, in the bulk or at the interface, in none of 20 random cases, and on the faces in 4 of 20. None of those tests had a compound wire or SiO2. This sort missed its lab check, of the sign of a guest's effect on adhesion. With the guest in the lowest form that counted on either face, r²SCAN (in some cases r²SCAN+rVV10) had the right sign in 12 of 13 cases where it lowers a measured adhesion, and in 6 of 11 where it raises one (3 of 11 before we found values on oxides' faces unsound, and stopped counting them). With the guest kept on the wire's face those were 9 of 13 and 9 of 11. Most of the measurements are loose, and a bare face can be far more reactive than a real one. The clean interface already has Ni on a site of the crystal's Al (2.8 Å from the plane). Sites here are named by their atoms in the clean cell. So a guest or vacancy in such an atom's place is really on the other sublattice, and its binding includes that antisite's removal, while the other element in its place restores the crystal's order."}, {"for": ["Mn in place of Ni"], "about": "r²SCAN relaxations, from a learned potential's search, with the other methods as single points on those structures, scaled to their own lattices. They're at 0 K, with one guest in a small periodic cell. A guest is kept to its named sort of site, in the bulk too, though it may prefer another. In our tests on 6 cases at interfaces, twice the area moved the lowest segregation energy by 0.04 eV on average (8% of the mean size, and at most 0.11 eV), and the change in the work of separation by 0.07 eV on average (8% of the mean size, and at most 0.18 eV). Harder searches on other potentials found a form over 0.05 eV lower, in the bulk or at the interface, in none of 20 random cases, and on the faces in 4 of 20. None of those tests had a compound wire or SiO2. This sort missed its lab check, of the sign of a guest's effect on adhesion. With the guest in the lowest form that counted on either face, r²SCAN (in some cases r²SCAN+rVV10) had the right sign in 12 of 13 cases where it lowers a measured adhesion, and in 6 of 11 where it raises one (3 of 11 before we found values on oxides' faces unsound, and stopped counting them). With the guest kept on the wire's face those were 9 of 13 and 9 of 11. Most of the measurements are loose, and a bare face can be far more reactive than a real one. The clean interface already has Ni on a site of the crystal's Al (2.8 Å from the plane). Sites here are named by their atoms in the clean cell. So a guest or vacancy in such an atom's place is really on the other sublattice, and its binding includes that antisite's removal, while the other element in its place restores the crystal's order."}], "members": [{"member": "Si in place of Ni", "note": "In r²SCAN, PBEsol and RPBE, on the faces, the cell without the guest is magnetic, and the guest can change its moments. The clean NiAl parts more easily within itself, so this isn't where the joint would break, and its own atoms may also gain by staying on the other face.", "r²SCAN": -0.33, "PBEsol": -0.3, "RPBE": -0.29}, {"member": "P in place of Ni", "note": "In r²SCAN, PBEsol and RPBE, on the faces, the cell without the guest is magnetic, and the guest can change its moments. The clean NiAl parts more easily within itself, so this isn't where the joint would break, and its own atoms may also gain by staying on the other face.", "r²SCAN": -0.82, "PBEsol": -0.79, "RPBE": -0.75}, {"member": "S in place of Ni", "note": "In r²SCAN, PBEsol and RPBE, on the faces, the cell without the guest is magnetic, and the guest can change its moments. The clean NiAl parts more easily within itself, so this isn't where the joint would break, and its own atoms may also gain by staying on the other face.", "r²SCAN": -0.76, "PBEsol": -0.61, "RPBE": -0.72}, {"member": "Cl in place of Ni", "note": "A form on the faces that relaxed about 0.3 eV lower isn't counted, since in it the guest and another defect lie apart. In r²SCAN, PBEsol and RPBE, on the faces, the cell without the guest is magnetic, and the guest can change its moments. The clean NiAl parts more easily within itself, so this isn't where the joint would break, and its own atoms may also gain by staying on the other face.", "r²SCAN": -2.05, "PBEsol": -1.84, "RPBE": -2.09}, {"member": "Ti in place of Ni", "note": "In r²SCAN, PBEsol and RPBE, on the faces, the cell without the guest is magnetic, and the guest can change its moments. The clean NiAl parts more easily within itself, so this isn't where the joint would break, and its own atoms may also gain by staying on the other face.", "r²SCAN": -0.6, "PBEsol": -0.53, "RPBE": -0.46}, {"member": "Mn in place of Ni", "r²SCAN": -0.36, "PBEsol": -0.24, "RPBE": -0.26}, {"member": "Cu in place of Ni", "note": "In r²SCAN, PBEsol and RPBE, on the faces, the cell without the guest is magnetic, and the guest can change its moments. The clean NiAl parts more easily within itself, so this isn't where the joint would break, and its own atoms may also gain by staying on the other face. ", "r²SCAN": -0.08, "PBEsol": -0.1, "RPBE": -0.06}, {"member": "Ru in place of Ni", "note": "In r²SCAN, PBEsol and RPBE, on the faces, the cell without the guest is magnetic, and the guest can change its moments. The clean NiAl parts more easily within itself, so this isn't where the joint would break, and its own atoms may also gain by staying on the other face.", "r²SCAN": 0.26, "PBEsol": 0.24, "RPBE": 0.25}, {"member": "W in place of Ni", "note": "In r²SCAN, PBEsol and RPBE, on the faces, the cell without the guest is magnetic, and the guest can change its moments. The clean NiAl parts more easily within itself, so this isn't where the joint would break, and its own atoms may also gain by staying on the other face.", "r²SCAN": -0.49, "PBEsol": -0.46, "RPBE": -0.34}], "agreement": {"margin": 0.05, "PBEsol against r²SCAN": {"on_each_member's_sign": {"agree": 9, "disagree": 0}, "on_each_pair's_order": {"agree": 35, "disagree": 0, "too_close_to_tell": 1}, "mean_difference": 0.0667, "mean_absolute_difference_as_percent_of_the_mean_size": 11.8, "mean_absolute_difference_in_changes_between_members_as_percent_of_their_mean_size": 13.1}, "RPBE against r²SCAN": {"on_each_member's_sign": {"agree": 9, "disagree": 0}, "on_each_pair's_order": {"agree": 33, "disagree": 0, "too_close_to_tell": 3}, "mean_difference": 0.0567, "mean_absolute_difference_as_percent_of_the_mean_size": 10.6, "mean_absolute_difference_in_changes_between_members_as_percent_of_their_mean_size": 11.1}}}]}